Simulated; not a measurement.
{"formula": "C5H5BF3NO", "space_group": "P-1", "property": "orbital make-up of the electronic states", "method": {"name": "r²SCAN+rVV10, with Löwdin's projections of the states", "program": "our DFT code", "known_error": "In our tests on 61 crystals, our DFT code and VASP agreed within 0.05 eV on a centre and 1 point on a share nine times in ten, but another choice of orbitals often changes a share by 10 to 60% of itself, and typically moves a centre by 0.1 eV, or by 0.3 for an early metal's d and 0.7 for a metal's p."}, "notes": ["Our DFT code projects the states on free atoms' orbitals, made orthogonal by Löwdin's method, and our own script averages over energy, so counts and shares are approximate.", "A shell's centre is the mean energy of the middle 80% of its filled states, over all its element's atoms, and its marks are the means around their 10% and 90% points. Its count includes its share of the bonds, so a formally empty shell has one too.", "Energies are from the valence-band top, and states are counted down to −12 eV. A shell may have gaps between its marks, so its centre is a mean and needn't be a level. Weight in a distant band can pull a mark far out, and the centre too.", "The shares of the highest filled and the lowest empty state are means over any states that are degenerate with them. Those within 0.3 eV can differ, since a flatter band nearby can outweigh that state.", "The rest of the states lies in shells that aren't named, such as most elements' outer s, or in no orbital, as between the atoms.", "The remaining notes are on the crystal's structure and ground state.", "In a crystal of molecules, the gap in r²SCAN+rVV10 was typically 35 to 45% narrower than by G₀W₀ in our tests."], "caution": "Some of these results are doubtful; see the notes after them.", "structure": {"cell": {"a": 4.496, "b": 7.669, "c": 8.907, "alpha": 97.14, "beta": 93.4, "gamma": 95.02}, "sites": [["C", "2i", 0.0142, 0.196, 0.2817], ["C", "2i", 0.1294, 0.7045, 0.6048], ["C", "2i", 0.1942, 0.0617, 0.2985], ["C", "2i", 0.2324, 0.6117, 0.8294], ["C", "2i", 0.2842, 0.5849, 0.6749], ["H", "2i", 0.0227, 0.2141, 0.0449], ["H", "2i", 0.1143, 0.7203, 0.4859], ["H", "2i", 0.2375, 0.0264, 0.412], ["H", "2i", 0.3089, 0.5433, 0.9208], ["H", "2i", 0.4181, 0.4869, 0.6242], ["B", "2i", 0.4839, 0.8215, 0.2083], ["O", "2i", 0.3134, 0.9801, 0.1869], ["N", "2i", 0.0565, 0.7424, 0.8542], ["F", "2i", 0.28, 0.6728, 0.1835], ["F", "2i", 0.3071, 0.1835, 0.8996], ["F", "2i", 0.3804, 0.1583, 0.6455]], "relaxed_in": "r²SCAN+rVV10", "starting_structure": "a measured one from the Crystallography Open Database"}, "values": {"filled_shells": {"C 2p": {"electrons_per_atom": 2.7, "centre_eV": -4.83, "lower_mark_eV": -9.4, "upper_mark_eV": -0.5}, "H 1s": {"electrons_per_atom": 0.7, "centre_eV": -6.59, "lower_mark_eV": -10.2, "upper_mark_eV": -3.5}, "B 2p": {"electrons_per_atom": 0.8, "centre_eV": -7.0, "lower_mark_eV": -9.4, "upper_mark_eV": -4.9}, "O 2p": {"electrons_per_atom": 4.6, "centre_eV": -5.03, "lower_mark_eV": -9.6, "upper_mark_eV": -1.8}, "N 2p": {"electrons_per_atom": 3.6, "centre_eV": -6.04, "lower_mark_eV": -9.9, "upper_mark_eV": -1.0}, "F 2p": {"electrons_per_atom": 5.6, "centre_eV": -4.48, "lower_mark_eV": -7.3, "upper_mark_eV": -2.9}}, "shares_within_0.3_eV_of_the_valence_band_top_percent": {"C 2p": 83, "O 2p": 12, "N 2p": 3, "F 2p": 1, "the rest": 1}, "shares_within_0.3_eV_of_the_conduction_band_bottom_percent": {"C 2p": 74, "O 2p": 13, "N 2p": 9, "F 2p": 1, "the rest": 3}, "shares_of_the_highest_filled_state_percent": {"C 2p": 82, "O 2p": 11, "N 2p": 5, "F 2p": 1, "the rest": 1}, "shares_of_the_lowest_empty_state_percent": {"C 2p": 73, "O 2p": 12, "N 2p": 10, "B 2p": 1, "F 2p": 1, "the rest": 3}}, "ground_state": {"method": "r²SCAN+rVV10", "program": "our DFT code", "energy_above_hull_meV_per_atom": 218, "magnetic_order": "none"}, "notes_on_the_results": {"notes": ["What a shell has below the lowest energy that is counted, as in the 2s bands of N, O and F, is left out, so its count can be short. That limit may run through a band here, so the marks and centres of H 1s may depend on it.", "The remaining notes are on the crystal's structure and ground state.", "Its volume ends 7% smaller than in the measured structure from which it began. The calculation leaves out thermal and zero-point expansion."]}, "run_times": {"this_property": ["Our DFT code, r²SCAN+rVV10 single point with density of states (32 atoms, 72 k-points, 728-point k-mesh for the density of states): 65 s on 16 vCPUs (AMD EPYC)."]}}